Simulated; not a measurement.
{"formula": "CuAsO2", "space_group": "C2", "property": "electronic permittivity and Born charges", "method": {"name": "HSE06 perturbation theory, with the ions held, on the structure from r²SCAN", "program": "dft", "known_error": "In our tests of HSE06 on 19 crystals without moments, the electronic permittivity was typically 2% from the measured one, and at worst 35% too low."}, "notes": ["The indices and the reflectance, at normal incidence, hold well below the gap and above the vibrations, and the polarisability is by Clausius and Mossotti's relation. A single permittivity is a mean over directions, and the single index and the reflectance follow from the mean electronic permittivity. The principal indices are listed lowest first, and the birefringence is their spread.", "Tensors have x along a and y in the plane of a and b, and a Born tensor is that of the atom at its site's listed position, with a row for each direction of the field. An element's sites are numbered in the structure's order.", "The structure's stability wasn't tested in HSE06.", "The remaining notes are on the crystal's structure and ground state.", "r²SCAN binds monovalent Cu in oxides too weakly against divalent Cu and the metal, by about 0.1 eV for each Cu atom in our test against measurement. So it makes Cu₂O unstable against CuO and Cu, though the real one is stable.", "r²SCAN puts Cu's and Ag's filled d levels too high, so such a compound's gap is typically 0.8 to 1.5 eV too narrow, and can close."], "structure": {"cell": {"a": 8.594, "b": 4.775, "c": 6.131, "beta": 111.03}, "sites": [["Cu", "4c", 0.1318, 0, 0.3233], ["As", "4c", 0.1462, 0.9941, 0.8204], ["O", "4c", 0.2426, 0.3825, 0.3442], ["O", "4c", 0.2411, 0.3423, 0.8921]], "relaxed_in": "r²SCAN", "starting_structure": "a calculated one from the Alexandria database"}, "values": {"electronic_permittivity": 4.07, "refractive_index": 2.02, "principal_refractive_indices": [1.931, 2.045, 2.074], "birefringence": 0.143, "reflectance_below_the_gap": 0.114, "electronic_polarisability_Å3_per_formula_unit": 7.09, "electronic_permittivity_tensor": [[4.19, 0, 0.03], [0, 3.73, 0], [0.03, 0, 4.29]], "born_charges_e": [{"site": "Cu", "mean": 0.92, "tensor": [[0.66, 0.28, -0.18], [0.07, 1.08, 0.02], [-0.09, -0.06, 1.03]]}, {"site": "As", "mean": 3.1, "tensor": [[2.77, 0.43, 0.11], [0.09, 3.1, -0.24], [-0.06, 0.58, 3.43]]}, {"site": "O1", "mean": -1.81, "tensor": [[-1.89, -0.51, 0.28], [-0.68, -1.45, 0.03], [0.63, 0.1, -2.1]]}, {"site": "O2", "mean": -2.21, "tensor": [[-1.54, -0.79, -0.21], [-1.05, -2.72, -1.23], [-0.47, -1.14, -2.36]]}]}, "ground_state": {"method": "r²SCAN", "program": "dft", "energy_above_hull_meV_per_atom": 73, "magnetic_order": "none"}, "run_times": {"this_property": ["HSE06 single point (8 atoms, 45 k-points): 9 s on 16 vCPUs (AMD EPYC).", "HSE06 DFPT permittivity and Born charges with their ground state (8 atoms, 45 k-points, further k-points of its own for the field's response): 46 s on 16 vCPUs (AMD EPYC).", "Together these used 15 vCPU-minutes."]}}